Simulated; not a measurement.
{"formula": "NaNbO3", "space_group": "Pbcm", "property": "relaxed structure and ground state", "method": {"name": "r²SCAN", "program": "VASP 6.6.1", "in_general": "The crystal is relaxed with density functional theory in VASP, a plane-wave PAW code, using r²SCAN, a meta-GGA functional, with spin. DFT starts from a learned potential's guess (PET-MAD or PET-OMat) where that lies near the starting structure, and from the starting structure too where the guess goes far. A few collinear magnetic orders are tried wherever a moment survives, and the relaxation keeps the starting symmetry unless such an order lowers it. All this is at 0 K, for perfectly ordered crystals, without zero-point energy, spin–orbit coupling, a Hubbard U or long-range dispersion forces. VASP gives the energies, forces and stresses, and our own optimiser moves the atoms and the cell, with the stress corrected for the finite cutoff."}, "structure": {"cell": {"a": 5.499, "b": 5.577, "c": 15.44}, "sites": [["Na", "4c", 0.2569, 0.25, 0], ["Na", "4d", 0.2594, 0.2028, 0.25], ["Nb", "8e", 0.244, 0.724, 0.1252], ["O", "4c", 0.6813, 0.25, 0], ["O", "4d", 0.1796, 0.7753, 0.25], ["O", "8e", 0.0408, 0.0442, 0.1076], ["O", "8e", 0.4581, 0.0341, 0.6432]], "relaxed_in": "r²SCAN", "starting_structure": "a measured one from the Crystallography Open Database", "before_relaxation": {"space_group": "Pbcm", "cell": {"a": 5.501, "b": 5.562, "c": 15.537}, "sites": [["Na", "4c", 0.229, 0.25, 0], ["Na", "4d", 0.229, 0.217, 0.25], ["Nb", "8e", 0.2531, 0.7344, 0.1251], ["O", "4c", 0.678, 0.25, 0], ["O", "4d", 0.213, 0.778, 0.25], ["O", "8e", 0.035, 0.022, 0.113], ["O", "8e", 0.477, 0.051, 0.651]]}}, "values": {"volume_Å3_per_atom": 11.84, "density_g_per_cm3": 4.6, "formation_energy_eV_per_atom": -2.756, "cohesive_energy_eV_per_atom": 5.94, "band_gap_eV": 2.9, "least_direct_gap_eV": 2.91, "magnetic_order": "none"}, "measured": ["Measured at an unlisted temperature: a = 5.501 Å, b = 5.562 Å and c = 15.537 Å (Mishchuk et al., Inorganic Materials, 2004; COD 9014348). The relaxed volume is 0.4% smaller. In the measured cell, the relaxed fractional coordinates put every atom within 0.19 Å of its measured place."], "notes_on_the_results": {"notes": ["Relaxed NaNbO₃: space group Pbcm, 40 atoms in the primitive cell, 11.84 Å³ per atom, 4.60 g/cm³", "Neighbours: Na1 has 9 O (3 at 2.33 to 2.34 and 6 at 2.75 to 2.85 Å) [3 more O at 3.14 to 3.17 Å]. Na2 has 8 O at 2.42 to 2.66 Å [1 more O at 3.11 Å]. Nb has 6 O at 1.88 to 2.14 Å [NbO₆ octahedron, uneven bonds, angles 84 to 98°]. O1 has 2 Nb at 1.98 Å (156° apart) and 3 Na (1 at 2.33 and 2 at 2.81 Å). O2 has 2 Nb at 1.98 Å (153° apart) and 2 Na at 2.42 and 2.45 Å. O3 has 2 Nb at 1.88 and 2.12 Å (150° apart) and 3 Na (1 at 2.34, 1 at 2.66 and 1 at 2.85 Å). O4 has 2 Nb at 1.88 and 2.14 Å (161° apart) and 3 Na (1 at 2.46, 1 at 2.62 and 1 at 2.75 Å). The shortest Na–Nb distance is 3.28 Å, Na–Na 3.84 Å and Nb–Nb 3.85 Å.", "DFT ends in this structure both from the starting structure and from a learned potential's guess.", "Formation energy: −2.756 eV per atom, from bcc Na (space group Im-3m), bcc Nb (space group Im-3m) and O₂ molecules.", "Magnetism: no moments survive from a start with parallel spins.", "Band gap (r²SCAN): 2.90 eV, indirect, from the zone-boundary point k = (0.5, 0.5, 0) to Γ. The least direct gap is 2.91 eV, at Γ. Here k is in the reciprocal axes of the conventional cell."]}, "run_times": {"this_calculation": ["The learned potential PET-MAD, first guess at the structure, which DFT may not use (40 atoms): 10 s on 4 vCPUs (AMD EPYC).", "VASP, r²SCAN single point, 2 runs (40 atoms, 12 k-points, spin-polarised, light settings): 35 to 67 min each on 4 vCPUs (AMD EPYC).", "VASP, r²SCAN single point (40 atoms, 50 k-points): 14 min on 16 vCPUs (Intel Xeon).", "The learned potential PET-OMat, finite-difference Hessian to precondition DFT's relaxation, 2 runs (40 atoms): 16 to 18 s each on 4 vCPUs (AMD EPYC).", "VASP, r²SCAN relaxation, 2 runs (40 atoms): 16 min (12 k-points, 4 steps) and 21 min (9 k-points, 9 steps) on 16 vCPUs.", "VASP, r²SCAN single point with band energies (40 atoms, 18 k-points, bands at 86 k-points): 42 min on 16 vCPUs (Intel Xeon).", "Together these used 32 vCPU-hours."]}}